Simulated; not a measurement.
{"formula": "Ba3Sb4O", "space_group": "P2_1/c", "property": "surface energy and band edges", "of": {"face": "(0 1 0)", "termination": "BaSb, with 2 Sb at 0.97 Å beneath it as cut"}, "method": {"name": "r²SCAN+rVV10 on a slab, with HSE06 for the band edges that are marked so", "program": "dft", "known_error": "In our tests on ten faces, ionisation energies were on average 0.4 eV off in HSE06 and 0.8 in r²SCAN, and up to 1.1 and 1.7 too low (MgO), and seven faces' affinities 0.3 and 0.4 eV off on average, and up to 0.9 and 1.2; the surface energy is untested."}, "notes": ["The cut breaks 11.9 Ba–Sb (3.57 to 3.77 Å) and 2.4 Ba–O (2.46 Å) bonds per nm², for the two new faces together.", "The slab is bare and stoichiometric. A learned potential (PET-OMat) chose its cut and starting positions, from which r²SCAN+rVV10 relaxed it, with its middle held. A reconstruction may have been missed.", "The values leave out spin–orbit coupling.", "The remaining notes are on the crystal's structure and ground state.", "Without spin–orbit coupling, a narrow gap in r²SCAN+rVV10 of a compound of Sb, Te, Hg or Tl can be too wide as well as too narrow."], "values": {"surface_energy_J_per_m2": 0.65, "ionisation_energy_eV": 3.35, "electron_affinity_eV": 2.85, "ionisation_energy_hse06_eV": 3.48, "electron_affinity_hse06_eV": 2.72, "gap_at_face_eV": 0.51, "tensile_surface_stress_averaged_over_directions_N_per_m": 0.1, "outer_atoms_move_out_from_slab_middle_A": {"Sb": 0.15, "Ba": -0.2}}, "structure": {"cell": {"a": 7.003, "b": 12.828, "c": 13.003, "beta": 112.5}, "sites": [["Ba", "4e", 0.1125, 0.0536, 0.2228], ["Ba", "4e", 0.2957, 0.5586, 0.0463], ["Ba", "4e", 0.3131, 0.2325, 0.981], ["Sb", "4e", 0.1523, 0.1564, 0.6864], ["Sb", "4e", 0.2036, 0.7298, 0.7642], ["Sb", "4e", 0.2208, 0.6544, 0.5627], ["Sb", "4e", 0.4325, 0.0165, 0.8422], ["O", "4e", 0.3331, 0.0872, 0.4216]], "relaxed_in": "r²SCAN+rVV10", "starting_structure": "a calculated one from the Materials Project", "slab": {"atoms": 64, "thickness_A": 25.7, "surface_cell": {"a": 7.0, "b": 12.18, "gamma": 80.4}}}, "ground_state": {"method": "r²SCAN+rVV10", "program": "dft", "energy_above_hull_meV_per_atom": 0, "magnetic_order": "none"}, "run_times": {"this_property": ["The learned potential PET-OMat, first guess at the structure, which DFT may not use (32 atoms): 11 s on 4 vCPUs (AMD EPYC).", "The learned potential PET-OMat, screening and relaxations of candidate slabs, 4 runs: from 85 s (at most 128 atoms, 1 face) to 6.5 min (at most 128 atoms, 13 faces) on 16 vCPUs, summing to 15 min.", "r²SCAN+rVV10 relaxation in a fixed cell, 7 runs (cell with vacuum): from 43 s (32 atoms, 8 k-points, 8 steps) to 3.8 min (64 atoms, 18 k-points, 5 steps) on 16 vCPUs (AMD EPYC), summing to 13 min.", "r²SCAN+rVV10 relaxation in a fixed cell (96 atoms, 18 k-points, cell with vacuum, 12 steps): 11 min on 32 vCPUs (AMD EPYC).", "r²SCAN+rVV10 single point, 16 runs: from 16 s (32 atoms, 6 k-points, cell with vacuum) to 10 min (96 atoms, 32 k-points, cell with vacuum) on 16 vCPUs, summing to 36 min.", "r²SCAN+rVV10 single point with band energies, 4 runs: from 14 s (32 atoms, 16 k-points, bands at 1 k-point) to 3.2 min (64 atoms, 12 k-points, bands at 17 k-points, cell with vacuum) on 16 vCPUs (AMD EPYC), summing to 5.7 min.", "HSE06 single point with band energies (32 atoms, 6 k-points, bands at 3 k-points): 29 s on 32 vCPUs (AMD EPYC).", "HSE06 single point, 3 runs (6 k-points, cell with vacuum): from 1.9 min (32 atoms) to 10 min (64 atoms) on 16 vCPUs (AMD EPYC), summing to 14 min.", "Together these used 29 vCPU-hours.", "These runs were for 4 cuts of its faces together."]}}